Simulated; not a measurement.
{"formula": "Zr4GeN2S", "space_group": "P-6m2", "property": "band gap", "method": {"name": "HSE06, without phonons or spin–orbit coupling", "program": "dft", "known_error": "In our tests HSE06 closed several narrow gaps, of up to 0.3 eV, and an optical one of 0.75 eV. A zero can also be false where the real crystal has a lower symmetry."}, "notes": ["The calculation keeps the crystal's symmetry, so it could miss a gap that needs orbitals or charges to order, or atoms to pair."], "values": {"band_gap_eV": 0.0}, "structure": {"cell": {"a": 3.366, "c": 12.59}, "sites": [["Zr", "2g", 0, 0, 0.3556], ["Zr", "2h", "1/3", "2/3", 0.1642], ["Ge", "1a", 0, 0, 0], ["N", "2i", "2/3", "1/3", 0.2589], ["S", "1d", "1/3", "2/3", 0.5]], "relaxed_in": "r²SCAN", "starting_structure": "a calculated one from the Open Quantum Materials Database"}, "ground_state": {"method": "r²SCAN", "program": "dft", "energy_above_hull_meV_per_atom": 116, "band_gap_eV": 0.0, "magnetic_order": "none"}, "run_times": {"this_property": ["HSE06 single point with band energies (8 atoms, 192 k-points, bands at 8 k-points): 47 s on 16 vCPUs (Intel Xeon)."]}}